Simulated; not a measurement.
{"step": "SiI3N(C(CH3)(NCH3))(CH3)* → SiI2N(C(CH3)(NCH3))(CH3)* + I*", "face": "CsCl-type RuSi(110)", "about": "Part of a network of reactions for the thermal atomic layer deposition of RuSi on itself. The slab was cut from the crystal at rev-vdW-DF2's lattice (a = 2.931 Å), and is 6.3 Å thick, with its lowest 50% of atoms held and Ru and Si outermost. In rev-vdW-DF2 it had the lowest surface energy of 8 endings of 5 low-index faces that aren't polar, each in its smallest cell, at chemical potentials midway between those of the film's equilibria with its two neighbouring solids. In rev-vdW-DF2's tests of this slab with Cl, CO and an adatom, a finer k-mesh than the energies' moved an energy of adsorption by up to 0.03 eV (1.5%), a wider cell (where the site was the same) by 0.02 eV (1.1%), and more held layers by 0.04 eV (2.2%), where the percentages are of those energies' mean size. The film is taken to be this form of the crystal, though it may grow in another, or be amorphous.", "method": "Plane-wave PAW DFT in our DFT code. rev-vdW-DF2 made the structures and vibrations, from starts that learned potentials proposed, and r²SCAN+rVV10, optB88-vdW and RPBE are single points on those structures. optB88-vdW is close kin to rev-vdW-DF2, so their agreement shows little, and RPBE has no dispersion, so it binds large fragments too weakly. A star marks what is adsorbed. Each fragment is alone in its cell on a clean face, where a film that grows is crowded and rough. Energies are electronic, with no zero-point energy unless they say so. The slab is Ru56Si56, with its lowest 56 atoms held, in a cell of 1.70 nm² by 25 Å, with a dipole correction. Its k-mesh is 2×2 shifted for structures and 3×3 for energies, which are extrapolated from a Gaussian smearing of 0.2 eV. Each energy had a search for lower electronic states. rev-vdW-DF2's also tested for a magnet, and the other methods have spin only where it found one. Wavenumbers are with the slab held still, so by the reduced mass the stretch of a bond to one of its atoms is too low, by up to about half where that atom is much the lighter. Reactants and products are each at their lowest found, and apart, from runs that aren't among those timed here. For a metal complex that any cycle doses, a whole silane, H2, O2, O3 and N2O, that is only among the forms in which it lands from the gas. Free molecules and solids were relaxed in rev-vdW-DF2 too, in cells and meshes of their own, and each method has one cutoff for them and the slab. Atoms count as bonded within 1.22 times the sum of their covalent radii plus 0.1 Å, and hollows of different stacking aren't told apart.", "search": "The learned potential PET-MAD began 18 scans and 40 guesses with the bonds half made, and refined the lowest, which it also tried at 24 other places. Another learned potential climbed from 32 copies of the lowest tops. DFT tried 4 of the lowest paths, and a lower one may exist. Moves between sites and conformers are taken to be faster than the step. One calculator jumped between all these structures, which is the likely cause of any warning on its trajectory's energy.", "known_errors": ["Against 15 barriers of small molecules on Ru, Rh, Ir and NiAl, derived from measurements (three are those of functionals that match molecular beams, one of them RPBE), the mean absolute error was 0.41 eV (46% of the mean size) in rev-vdW-DF2, 0.50 (55%) in r²SCAN+rVV10, 0.35 (39%) in optB88-vdW and 0.16 (18%) in RPBE. On average rev-vdW-DF2 put the 7 from the gas 0.56 eV (77%) too low, the 5 splittings on the surface 0.29 eV (31%) too low and the 3 recombinations 0.28 eV (22%) too high. In rev-vdW-DF2, 29 differences between them of over 0.2 eV (0.87 on average) were 58% off, and 86% had the right sign. So rev-vdW-DF2 missed our pass mark (0.2 eV and 25%, with differences under 50% off and 85% right in sign). RPBE met it. Trends between faces are barely tested. No measured case had a halogen, a precursor or a large ligand, or was on Mo or a silicide.", "A random 162 steps were searched again on PET-MAD alone, about three times as hard and from another seed. In rev-vdW-DF2 its top was over 0.1 eV lower (about 14% of a typical barrier) in 24, and that much higher in 11. Only 10 of the lower ones were converged saddles that lead to the products, and those were at most 0.5 eV lower.", "As a test of the program alone, VASP made r²SCAN+rVV10 single points on the same structures for 1099 steps of smaller fragments without spin. Its barriers differed from our DFT code's by a mean 0.004 eV (0.6% of their mean size), and by at most 0.03."], "outcome": "The top is a saddle that was converged on DFT's forces, with a negative curvature along its mode. DFT relaxations from its two sides gave the structures before and after it. Those could stop at 0.05 eV/Å, so either may be a shelf and no true minimum.", "top_above_the_reactants_eV": {"rev-vdW-DF2": 0.1, "r²SCAN+rVV10": 0.24, "optB88-vdW": 0.1, "RPBE": 0.12, "range": "0.14 eV, 100% of their mean size (0.14 eV without RPBE)"}, "top_above_the_free_molecule_eV": {"rev-vdW-DF2": -1.06, "r²SCAN+rVV10": -1.08, "optB88-vdW": -1.12, "RPBE": 1.18, "range": "2.30 eV, 207% of their mean size (0.06 eV without RPBE)", "signs": "differ, but only by RPBE's"}, "reaction_energy_eV": {"rev-vdW-DF2": -2.23, "r²SCAN+rVV10": -2.21, "optB88-vdW": -2.28, "RPBE": -2.18, "range": "0.10 eV, 4% of their mean size (0.07 eV without RPBE)", "signs": "agree"}, "rates": {"about": "By transition-state theory, at kT/h over the highest in free energy of the top and the two sides, with no tunnelling, diffusion or count of equivalent paths. Where two fragments meet, a constant is per site, and is to be multiplied by both coverages. The adsorbate's atoms vibrate harmonically on a rigid slab, with imaginary modes and those under 50 cm⁻¹ raised to that, which understates the entropy of what is loosely bound.", "°C": [200, 300, 400], "forward": {"rev-vdW-DF2_zero_point_change_to_the_top_eV": -0.03, "rev-vdW-DF2_prefactor_over_the_top_at_300_°C_per_s": "2.2e+12", "log10_rate_constant_per_s": {"rev-vdW-DF2": [11.6, 11.7, 11.8], "r²SCAN+rVV10": [10.0, 10.5, 10.8], "optB88-vdW": [11.5, 11.7, 11.8], "RPBE": [11.4, 11.6, 11.7], "range": [1.6, 1.2, 1.0], "range_without_RPBE": [1.6, 1.2, 1.0]}}, "backward": {"rev-vdW-DF2_zero_point_change_to_the_top_eV": -0.03, "rev-vdW-DF2_prefactor_over_the_top_at_300_°C_per_s": "1.0e+12", "log10_rate_constant_per_s": {"rev-vdW-DF2": [-12.5, -8.2, -5.2], "r²SCAN+rVV10": [-13.8, -9.3, -6.1], "optB88-vdW": [-13.1, -8.7, -5.7], "RPBE": [-12.1, -7.9, -5.0], "range": [1.7, 1.4, 1.1], "range_without_RPBE": [1.3, 1.1, 0.9]}}, "from_the_gas": {"about": "Of an ideal gas that is trapped at every collision, and then either leaves or takes this step, on 15 sites a nm².", "collisions_per_site_and_s_at_10_Pa": [3600.0, 3300.0, 3000.0], "log10_chance_per_collision": {"rev-vdW-DF2": [0.0, 0.0, -0.4], "r²SCAN+rVV10": [0.0, 0.0, -0.4], "optB88-vdW": [0.0, 0.0, -0.2], "RPBE": [-21.0, -18.7, -17.0], "range": [21.0, 18.7, 16.8], "range_without_RPBE": [0.0, 0.0, 0.2]}}}, "in_rev-vdW-DF2": {"apart": {"SiI3N(C(CH3)(NCH3))(CH3)*": "N to 1 Ru; I to 1 Ru (×2)", "SiI2N(C(CH3)(NCH3))(CH3)*": "N to 1 Si; Si to 1 Ru; I to 1 Ru", "I*": "I to 2 Ru"}, "along_the_path": {"before": {"eV_against_the_top_on_the_structures_mesh": -0.03, "parting_Si16–I19_Å": 2.54, "bonded": "N to 1 Ru; I to 1 Ru (×2)"}, "top": {"eV_against_the_top_on_the_structures_mesh": 0.0, "parting_Si16–I19_Å": 2.73, "bonded": "N to 1 Ru; I to 1 Ru (×2)"}, "after": {"eV_against_the_top_on_the_structures_mesh": -0.13, "parting_Si16–I19_Å": 3.64, "bonded": "N to 1 Ru; I to 1 Ru; I to 2 Ru"}}, "at_the_top": {"bonds_to_the_slab_Å": {"N5–Ru(s)": [2.29], "I17–Ru(s)": [2.76], "I19–Ru(s)": [2.78]}, "own_bonds_Å": {"C1–N5": 1.47, "N5–C6": 1.3, "C6–C7": 1.51, "C6–N11": 1.4, "N11–C12": 1.48, "N11–Si16": 1.78, "Si16–I17": 2.58, "Si16–I18": 2.54, "Si16–I19": 2.73}, "bader_charge_e": -0.14, "bader_charges_e": {"C1": 0.3, "N5": -1.09, "C6": 0.99, "C7": 0.01, "N11": -1.43, "C12": 0.3, "Si16": 1.42, "I17": -0.25, "I18": -0.41, "I19": -0.2}, "work_function_eV": {"clean": 5.13, "with_it": 4.44}, "d_band_centre_of_the_bonded_atoms_when_clean_eV": -1.32, "largest_move_of_a_slab_atom_Å": 0.21, "wavenumbers_cm-1": "26i 17 30 39 41 55 62 77 96 108 113 131 139 158 166 174 208 237 258 279 334 350 356 429 453 491 578 678 825 952 993 1031 1039 1071 1077 1108 1163 1246 1348 1371 1377 1393 1408 1410 1428 1435 1463 1538 2811 2877 2933 2937 2963 3000 3002 3035 3040", "structure_Å": "C1 0.00 0.00 2.78; H2 -0.07 0.11 3.87; H3 -0.67 -0.82 2.45; H4 -0.38 0.93 2.33; N5 1.38 -0.22 2.32; C6 2.15 -0.81 3.20; C7 1.58 -1.51 4.40; H8 0.64 -2.04 4.17; H9 1.39 -0.79 5.21; H10 2.30 -2.24 4.81; N11 3.55 -0.72 3.11; C12 4.06 0.66 3.06; H13 3.67 1.19 2.16; H14 3.76 1.22 3.96; H15 5.16 0.65 2.98; Si16 4.55 -2.05 3.73; I17 6.88 -1.73 2.65; I18 5.05 -1.62 6.19; I19 3.30 -4.16 2.53; Ru(s) 1.63 -0.15 0.05; Ru(s) 6.42 -1.80 -0.06; Ru(s) 3.99 -3.55 -0.10"}}, "notes": ["SiI3N(C(CH3)(NCH3))(CH3)* is taken as it lands from the gas, with no full bond from its Si to the slab. A form with one may be much lower, and may be the one in which it lands on another face.", "Whatever has over nine atoms other than H is in a wider cell than the rest. Each energy is taken against its own cell's clean slab.", "In RPBE the reactant lies above the free molecule at this structure, so that method's rates here mean little."], "run_times": ["a search for a fragment's poses with the learned potential PET-MAD (131 atoms): 1,267 s on 16 vCPUs (AMD EPYC).", "a search for a step's saddles with the learned potential PET-MAD (131 atoms): 2,130 s on 16 vCPUs (Intel Xeon).", "rev-vdW-DF2 search for a saddle and its ends in our DFT code, with the learned potential PET-MAD choosing the steps, 2 runs (131 atoms): 1,016 to 1,309 s each on 16 vCPUs (AMD EPYC).", "rev-vdW-DF2 relaxation of a slab in our DFT code (112 atoms): 51 s on 16 vCPUs (AMD EPYC).", "rev-vdW-DF2 single point on a slab in our DFT code, with a search for lower electronic states, 3 runs (112 to 131 atoms): 32 to 1,020 s each on 16 vCPUs (AMD EPYC, Intel Xeon).", "r²SCAN+rVV10 single point on a slab in our DFT code, with a search for lower electronic states, 2 runs (112 to 131 atoms): 232 to 284 s each on 16 vCPUs (AMD EPYC).", "optB88-vdW single point on a slab in our DFT code, with a search for lower electronic states, 2 runs (112 to 131 atoms): 64 to 85 s each on 16 vCPUs (AMD EPYC).", "RPBE single point on a slab in our DFT code, with a search for lower electronic states, 2 runs (112 to 131 atoms): 51 to 115 s each on 16 vCPUs (AMD EPYC).", "searches for saddles and their ends with a learned potential, and not DFT (131 atoms): 33 s on one shared H100.", "rev-vdW-DF2 force constants of an adsorbate by finite differences in our DFT code, 4 runs (131 atoms): 686 to 2,762 s each on 16 vCPUs (AMD EPYC, Intel Xeon)."]}